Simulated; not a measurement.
{"formula": "Rb2Na(O2)4", "space_group": "C2/m", "property": "Bader charges", "method": {"name": "r²SCAN, with Bader's analysis of the density", "program": "our DFT code", "known_error": "In our tests on over 100 crystals, our DFT code's and VASP's mean charges of an element differed by 0.01 e in the median, and by about 0.3 e at most, in perchlorates, where our DFT code's match a calculation with all the electrons."}, "notes": ["Sites are numbered by element in the order of the structure's list, and are given only where an element's atoms differ by 0.05 e or more.", "A Bader charge is not an oxidation state: in a salt it's usually smaller, and in an alloy it also counts how the atoms share the space.", "Our own script averages the atoms' charges, and gives any maximum of the density on a bond between two like atoms of a non-metal or metalloid to those atoms.", "Electrons between the atoms, as in an electride, count as an atom's unless the density has a maximum there.", "The remaining notes are on the crystal's structure and ground state.", "The crystal's structure is within 0.1 Å of space group Immm.", "r²SCAN can give a metal moments that are too large, or that the real one lacks, and can choose the wrong order."], "caution": "The crystal's structure or ground state is in some doubt; see the notes after the results.", "values": {"mean_charges_e": {"Rb": 0.91, "Na": 0.9, "O": -0.34}, "charges_of_unlike_sites_e": {"O1": -0.43, "O2": -0.4, "O3": -0.27}, "mean_basin_volumes_Å3": {"Rb": 25.1, "Na": 8.4, "O": 16.0}}, "structure": {"cell": {"a": 18.295, "b": 4.653, "c": 4.594, "beta": 104.62}, "sites": [["Rb", "4i", 0.3603, 0, 0.3579], ["Na", "2a", 0, 0, 0], ["O", "4i", 0.0376, 0, 0.5384], ["O", "4i", 0.4627, 0, 0.9582], ["O", "8j", 0.193, 0.1372, 0.2012]], "relaxed_in": "r²SCAN", "starting_structure": "a calculated one from the Alexandria database"}, "ground_state": {"method": "r²SCAN", "program": "our DFT code", "energy_above_hull_meV_per_atom": 0, "magnetic_order": "ferromagnetic", "kind_of_order_is_decided_in_this_method": false}, "notes_on_the_results": {"notes": ["The remaining notes are on the crystal's structure and ground state.", "The crystal's relaxation moved far from the starting structure.", "The magnetic order is undecided, since the lowest states are too close to rank with confidence.", "The crystal's O₂ or O₃ groups have unpaired electrons, which r²SCAN spreads into a band. The superoxides of K, Rb and Cs are really insulators (Kováčik et al., 2012, arXiv:1206.1423), and this crystal may well be one too."]}, "run_times": {"this_property": ["Our DFT code, r²SCAN single point with Bader charges (11 atoms, 540 k-points, spin-polarised): 53 s on 16 vCPUs (Intel Xeon)."]}}